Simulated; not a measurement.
{"formula": "FeRu6Al5", "space_group": "Cmmm", "property": "plasma frequency and Fermi velocity", "method": {"name": "r²SCAN", "program": "The DFT code and BoltzTraP2 26.3.1", "known_error": "In our tests on 28 metals, its plasma frequencies missed the measured ones by 13% in the median and were mostly too high, most of all in the magnets Fe and FeSn, at 1.7 and 2.6 times the measured."}, "notes": ["BoltzTraP2 interpolated the bands from 5494 irreducible k-points. The sums over the Fermi surface are at 300 K, without spin–orbit coupling. The plasma frequency is Drude's, unscreened. All electrons are taken to have one mean free path λ, which isn't calculated. Correlations that make electrons heavier are left out.", "These are the figures of the magnetic order that is given, and can change much with that order.", "The remaining notes are on the crystal's structure and ground state.", "r²SCAN puts the magnetic metals Cr, Fe and Co too low in energy beside many of their compounds, so one that has been made can seem unstable, most of all where that element is among its competing phases.", "r²SCAN can give a metal moments that are too large, or that the real one lacks, and can choose the wrong order."], "structure": {"cell": {"a": 4.208, "b": 12.625, "c": 5.95}, "sites": [["Fe", "2a", 0, 0, 0], ["Ru", "4l", 0, 0.5, 0.2463], ["Ru", "8n", 0, 0.1649, 0.2498], ["Al", "2d", 0, 0, 0.5], ["Al", "4i", 0, 0.3324, 0], ["Al", "4j", 0, 0.3342, 0.5]], "relaxed_in": "r²SCAN", "starting_structure": "a guess, made by putting other elements into another crystal's structure, and relaxing or resizing it with learned potentials"}, "values": {"plasma_frequency_eV": 3.83, "rms_fermi_velocity_1e5_m_per_s": 3.4, "resistivity_times_mean_free_path_1e-16_ohm_m2": 12.8, "lowest_plasma_frequency_eV": 3.51, "highest_plasma_frequency_eV": 4.36, "resistivity_times_mean_free_path_along_best_axis_1e-16_ohm_m2": 9.9, "resistivity_times_mean_free_path_along_worst_axis_1e-16_ohm_m2": 15.5}, "ground_state": {"method": "r²SCAN", "program": "dft", "energy_above_hull_meV_per_atom": 4, "magnetic_order": "antiferromagnetic"}, "notes_on_the_results": {"notes": ["The plasma frequency is 4.36 eV along a, 3.53 along c and 3.51 along b, with a root mean square of 3.83. On their own k-mesh, these sums have 0.64 states per eV and atom at the Fermi level.", "The resistivity times λ is 9.90 × 10⁻¹⁶ Ω m² along a, 14.6 along c and 15.5 along b, with a harmonic mean of 12.8."]}, "run_times": {"this_property": ["r²SCAN single point with band energies, 36 runs (24 atoms, 288 k-points, spin-polarised): from 40 s (bands at 54 k-points) to 1.9 min (bands at 320 k-points) on 16 vCPUs (AMD EPYC), summing to 47 min.", "BoltzTraP2, band interpolation and Boltzmann transport, 5 runs (24 atoms): from 5 s (32 bands, 54 irreducible k-points) to 35 s (34 bands, 2,106 irreducible k-points) on 4 vCPUs (AMD EPYC), summing to 68 s.", "BoltzTraP2, band interpolation and Boltzmann transport (24 atoms, 34 bands, 5,494 irreducible k-points): 2.1 min on 32 vCPUs (AMD EPYC).", "Together these used 14 vCPU-hours."]}}